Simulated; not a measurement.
{"formula": "SnBrCl", "space_group": "Pnma", "property": "relaxed structure and formation energy", "method": {"name": "r²SCAN+rVV10", "program": "our DFT code", "known_error": "On crystals of molecules or chains in our tests, it missed measured formation enthalpies by 0.07 eV per atom and volumes by 3% on average. Its competing phases and elements may have used any of our builds. Put on one zero, their energies agreed within 0.13 meV per atom in nine of ten, but about one magnetic run in fifty ended in another state."}, "notes": ["A learned potential took the relaxation's first steps, and DFT finished it. No distortion of lower symmetry was looked for, except any that an order of spins or orbitals brings, so the crystal may be unstable against one.", "The values with spin–orbit coupling rest on a further run, with no atom moved. All the others leave it out. In our tests on six compounds, our DFT code and VASP differed by 0.01 eV per atom on average in the coupling's effect on the formation energy.", "The hull is built from a list of measured and predicted phases of these elements, in the same method. Most of those were relaxed by a learned potential and then loosely by DFT, which in a few left the potential's cell as it was.", "The formation energy is relative to grey Sn, solid Br₂ and Cl₂ molecules.", "The gap of a halide in r²SCAN+rVV10 is typically 25 to 35% too narrow, by our tests."], "values": {"formation_energy_eV_per_atom": -1.038, "energy_above_hull_meV_per_atom": 0, "cohesive_energy_eV_per_atom": 3.12, "band_gap_eV": 2.92, "gap_is_direct": false, "least_direct_gap_eV": 2.93, "density_g_per_cm3": 4.56, "volume_Å3_per_atom": 28.39, "magnetic_order": "none", "formation_energy_with_spin_orbit_eV_per_atom": -1.027, "band_gap_with_spin_orbit_eV": 2.86, "least_direct_gap_with_spin_orbit_eV": 2.86, "dimensions_of_bonding": 1, "is_polar": false, "nearest_neighbours_Å": {"Sn–Cl": 2.64, "Sn–Br": 2.87}, "neighbours": {"Sn": "4 Cl (1 at 2.64, 2 at 2.99 and 1 at 3.27 Å) and 2 Br at 2.87 Å", "Br": "2 Sn at 2.87 Å (93° apart)", "Cl": "4 Sn (1 at 2.64, 2 at 2.99 and 1 at 3.27 Å)"}, "lowest_mixture_of_other_formulas": [{"formula": "SnBr2", "space_group": "Pnma", "share_of_atoms": 0.5, "formation_energy_eV_per_atom": -0.832, "structure_is_from": "the Materials Project"}, {"formula": "SnCl2", "space_group": "Pnma", "share_of_atoms": 0.5, "formation_energy_eV_per_atom": -1.218, "structure_is_from": "the Materials Project"}], "energy_above_that_mixture_meV_per_atom": -13}, "structure": {"cell": {"a": 8.3, "b": 4.18, "c": 9.817}, "sites": [["Sn", "4c", 0.1406, 0.25, 0.162], ["Br", "4c", -0.0038, 0.25, 0.6736], ["Cl", "4c", 0.3489, 0.25, 0.445]], "relaxed_in": "r²SCAN+rVV10", "before_relaxation": {"source": "a calculated one from the Materials Cloud three-dimensional crystals database, as copied in the data set Massive Atomic Diversity", "space_group": "Pnma", "cell": {"a": 8.085, "b": 4.123, "c": 9.894}, "sites": [["Sn", "4c", 0.1471, 0.25, 0.159], ["Br", "4c", 0.006, 0.25, 0.6791], ["Cl", "4c", 0.343, 0.25, 0.4485]]}}, "notes_on_the_results": {"notes": ["Through its 2 Br and 4 Cl, Sn shares edges with 4 Sn, and corners with 6 Sn (Sn–Cl–Sn 98 to 128°).", "The strongest bonds, judged by their lengths, form chains, and the shortest contact between those is Sn–Cl at 3.27 Å.", "Another structure of this formula, one built by analogy in space group Pnma too but with its atoms arranged differently, lies 7 meV per atom above the crystal.", "The relaxed crystal is itself among the listed phases, one from OQMD.", "No moments survive from a start with parallel spins.", "The band gap is indirect, from the zone-boundary point k = (0, 0.5, 0.5) to a point near k = (0, 0, 0.36). The least direct gap lies at a point near k = (0, 0, 0.36). Here k is in the reciprocal axes of the conventional cell."]}, "run_times": {"relaxation_and_ground_state": ["Our DFT code, r²SCAN+rVV10 single point, 2 runs (12 atoms): 6 s (16 k-points) and 16 s (36 k-points, spin-polarised) on 4 vCPUs (AMD EPYC).", "Our DFT code, r²SCAN+rVV10 relaxation, 2 runs (12 atoms): 9 s (120 k-points, 2 steps) and 15 s (36 k-points, 9 steps) on 16 vCPUs (AMD EPYC).", "Our DFT code, r²SCAN+rVV10 single point with band energies (12 atoms, 36 k-points, bands at 68 k-points): 11 s on 16 vCPUs (AMD EPYC).", "Our DFT code, r²SCAN+rVV10 single point with band energies, 2 runs (12 atoms, 36 k-points): 11 s (bands at 7 k-points) and 13 s (bands at 28 k-points) on 4 vCPUs (AMD EPYC).", "Our DFT code, r²SCAN+rVV10+SOC single point with band energies (12 atoms, 16 k-points, bands at 11 k-points): 8 s on 16 vCPUs (AMD EPYC).", "Together these used 15 vCPU-minutes."]}}